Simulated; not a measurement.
{"property": "core-level binding energies and their shifts (XPS)", "surface": "dried amorphous SiO₂, with strained, exposed Si and 1.4 free OH per nm²", "series": ["Core levels after adsorption of the methylaluminium chlorides on dried amorphous SiO₂, with strained, exposed Si and 1.4 free OH per nm², changing the number of Cl", "Core levels after adsorption of compounds of Al on dried amorphous SiO₂, with strained, exposed Si and 1.4 free OH per nm², changing the ligands", "Core levels after adsorption of the compounds MMe3 on dried amorphous SiO₂, with strained, exposed Si and 1.4 free OH per nm², changing the central atom M", "Core levels after adsorption of AlMe3 on amorphous SiO₂, changing how the surface is ended"], "slab": "The slab was cut from a glass that the learned potential PET-MAD-S 1.6 quenched from the melt, and that r²SCAN+rVV10 relaxed to zero stress. Its lower part is held, and the cut bonds there are capped with H or OH. That potential chose which silanols to condense, and annealed the top, and r²SCAN+rVV10 then chose among several forms. Here its cell has 58 O, 29 Si, 17 H, Al and 3 C in all, on 1.45 nm², which makes 0.69 of the added species per nm². This is one patch of 1.5 nm² of one glass, whose sites differ from each other and from other patches'. It has strained small rings, and hollows about 5 Å deep. Its two silanols are a vicinal pair, with no hydrogen bond. One top Si is strongly flattened, and may be unusually reactive. The clean face is metastable, as a rearranged form of a slab of 95 atoms lies about 2.4 eV lower in r²SCAN+rVV10.", "definition": "A binding energy is the energy that takes one electron out of that atom's core shell, with the other electrons relaxed and the nuclei held, as in the main line of an X-ray photoelectron spectrum (XPS). It counts from the clean face's vacuum level, with the substrate's own lines held where they are on the clean face, as spectra are aligned in practice. A measured spectrum counts from the sample's Fermi level, and so lies several eV lower, so it's the distances between the lines here, the substrate's included, that compare with one. A shift is this line less the other, so that a positive one is a higher binding energy. Its initial-state part is the change in the depth of the shell's Kohn–Sham level without a hole, and its final-state part is the rest, which is negative where the hole is better screened. Satellites, multiplets and vibrations are left out.", "method": "Plane-wave PAW DFT in VASP 6.6.1, in r²SCAN, HSE06 and PBEsol, all on that one structure, with a cutoff of 450 eV, real-space projectors, Gaussian smearing of 0.05 eV, the Γ point, and the Coulomb kernel cut off across the vacuum. The PAW files are O, Si_GW, H, Al_GW and C. Each energy is the difference of two self-consistent total energies, with and without the hole (ΔSCF). The hole is spherical and has no spin, and the rest of the core is frozen. The runs have no spin. The electron leaves the slab. Our own classical correction turns the thin slab, with a hole in every cell, into a thick solid with one hole. It treats the hole as a charge in a layered dielectric (after Komsa and Pasquarello, Phys. Rev. Lett. 110, 095505, 2013), whose permittivity is the slab's own answer to a field in r²SCAN. With a hole the bands' fillings are held, with few or no empty bands, so VASP's warnings of too few bands and of their order are expected. The energy is minimised until a step gains under 3 meV, or for at most 16 steps (twice, if those still gain over 30), in PBEsol from the ground state's orbitals, and then in each other functional from the last one's. That aims at the state which grows out of the ground state, though where the hole pulls an empty level down, electrons can drift into it. Charges are Bader's, from critic2, and count the hole's own. They're only a rough guide to a shift, since a hole makes its atom's basin swell, and the border between two atoms of one element moves easily. So a species' gain of Bader electrons overstates what the hole draws from the slab, most of all where its atom is bonded to the surface. A bond here is a distance within about 0.4 Å of the sum of two covalent radii.", "scale": "The calculation gives only differences, so each functional is made to match one measured line of each element, which no shift depends on: Al 2p3/2 at 72.7 eV from the Fermi level in aluminium (as given by Preobrajenski et al., 2021), with HSE06 made to match r²SCAN on AlCl3 gas instead; C 1s at 290.84 eV in CH4 gas (as given by Wang and Chong, 2025); Si 2p3/2 at 107.1 eV in SiH4 gas (our estimate from the 107.3 eV that Ozaki et al., 2016 give for Si 2p, which we take for the doublet's centre); O 1s at 539.9 eV in H2O gas (as given by Ozaki et al., 2016). ", "known_errors": "Our lab check was on OH, water and small molecules on oxides, half of them on TiO₂. r²SCAN missed 14 measured shifts between two lines of one element in one sample by 0.30 eV on average, or 11% of their mean size (HSE06 by 0.31 eV and PBEsol by 0.29 eV), and by 1.1 at most, and had the right sign in 14 of the 14 of 0.2 eV or more. It missed 4 distances between lines of unlike elements by 0.34 eV on average, or 0.16% (HSE06 by 0.26 eV and PBEsol by 0.53 eV), and by 0.5 at most. That met our own marks. It had no case like this one, with such a species on this sort of substrate, so these values' errors may be larger. The scale of Al is set in a metallic crystal, and carries over to other materials less well. On such scales r²SCAN's binding energies of gases were off from measurements by -0.1 to +0.1 eV for Sn, -1.2 to -0.3 eV for Ti, -1.1 to -0.3 eV for Cr, +0.3 to +0.4 eV for Fe and +0.2 to +0.9 eV for Co (at most 0.3%), and no other element was tested. A distance between such a line and another element's has that error too, and shifts between like compounds should be surer. On the molecules by which we chose the PAW files, r²SCAN's shifts differed on average from those of all-electron PySCF, whose whole core relaxes, by 0.15 eV for Al (6%; 6 molecules; 0.09 eV in the final-state part alone), 0.05 eV for C (1%; 10 molecules; 0.03 eV in the final-state part alone), 0.18 eV for Si (7%; 6 molecules; 0.11 eV in the final-state part alone) and 0.03 eV for O (2%; 8 molecules; 0.05 eV in the final-state part alone). In tests on a few insulators and semiconductors, a line moved by 0.03 eV on average and 0.16 at most with the holes twice as far apart, at the same coverage (21 holes, in PBEsol); by 0.03 eV on average and 0.10 at most with a thicker slab (9 holes, in PBEsol); by 0.01 eV on average and 0.08 at most with a finer k-mesh (15 holes, in PBEsol); by 0.03 eV on average and 0.13 at most with a cutoff of 600 eV and exact projectors (9 holes, in r²SCAN). Between our thin slabs of one compound, the distance of the substrate's own lines from each other varies by up to about 0.4 eV (0.7 in SrTiO₃). No shift of a surface species from a free molecule was checked against measurements, and such a one also has the error of the face's vacuum level. The lines are for this coverage, and include the field of the species in the other cells. In three PBEsol tests outside metals, a quarter of the coverage moved a line by 0.14 to 0.37 eV, or 14 to 27% of the species' change to the vacuum level. A line also depends on its structure: bonds 0.02 Å shorter moved one molecule's Hf 4f by 0.22 eV.", "doubts_on_the_structure": ["It counts as whole, but has 1 Al–C bond stretched by over 18%, and so has gone part of the way to a reaction."], "substrate": {"about": "Its own lines are of a hole on one atom near the clean slab's middle, which is only 5 Å under its outermost atoms, moved by their initial-state shifts to the mean of that element's atoms there.", "binding_energy_eV": {"Si 2p3/2": {"r²SCAN": 108.81, "HSE06": 108.85, "PBEsol": 108.57}, "O 1s": {"r²SCAN": 538.17, "HSE06": 538.16, "PBEsol": 538.18}}, "standard_deviation_of_those_atoms'_levels_in_r²SCAN_eV": {"Si": 0.18, "O": 0.16}, "electronic_permittivity_in_the_slab's_middle_in_r²SCAN": 2.3, "change_of_the_vacuum_level_from_the_clean_face's_in_r²SCAN_eV": -0.49}, "lines": [{"line": "Al 2p3/2", "atom": "Al1", "which_is": "Al in AlMe3, bonded to 2 C, and to O of the surface", "atoms_like_it_with_itself": 1, "bond_lengths_ang": {"C": [1.94, 1.94], "surface O": [1.83]}, "height_over_the_clean_face's_outermost_heavy_atom_ang": 1.3, "binding_energy_eV": {"r²SCAN": 80.25, "HSE06": 80.24, "PBEsol": 80.09}, "shifts": [{"from": "free AlMe3's Al bonded to 3 C", "eV": {"r²SCAN": 0.91, "HSE06": 0.94, "PBEsol": 0.77}, "initial-state_part_in_r²SCAN_eV": 1.68, "final-state_part_in_r²SCAN_eV": -0.77}], "in_r²SCAN": {"bader_charge_without_and_with_the_hole_e": [2.32, 2.42], "species'_gain_of_bader_electrons_with_the_hole": 0.17, "correction_for_the_hole's_images_already_included_eV": 2.48}}, {"line": "C 1s", "atom": "C2", "which_is": "C in AlMe3, bonded to 3 H, and to Si of the surface", "atoms_like_it_with_itself": 1, "bond_lengths_ang": {"H": [1.09, 1.1, 1.1], "surface Si": [1.91]}, "height_over_the_clean_face's_outermost_heavy_atom_ang": 0.7, "binding_energy_eV": {"r²SCAN": 290.51, "HSE06": 290.55, "PBEsol": 290.54}, "shifts": [{"from": "free AlMe3's C bonded to 3 H and Al", "eV": {"r²SCAN": 1.05, "HSE06": 1.07, "PBEsol": 1.0}, "initial-state_part_in_r²SCAN_eV": 1.9, "final-state_part_in_r²SCAN_eV": -0.85}], "in_r²SCAN": {"bader_charge_without_and_with_the_hole_e": [-0.85, -1.47], "species'_gain_of_bader_electrons_with_the_hole": 0.19, "correction_for_the_hole's_images_already_included_eV": 2.4}}, {"line": "C 1s", "atom": "C3", "which_is": "C in AlMe3, bonded to 3 H and Al", "atoms_like_it_with_itself": 2, "bond_lengths_ang": {"H": [1.09, 1.09, 1.1], "Al": [1.94]}, "height_over_the_clean_face's_outermost_heavy_atom_ang": 2.1, "binding_energy_eV": {"r²SCAN": 289.67, "HSE06": 289.72, "PBEsol": 289.73}, "shifts": [{"from": "free AlMe3's C bonded to 3 H and Al", "eV": {"r²SCAN": 0.21, "HSE06": 0.24, "PBEsol": 0.18}, "initial-state_part_in_r²SCAN_eV": 0.85, "final-state_part_in_r²SCAN_eV": -0.64}], "in_r²SCAN": {"bader_charge_without_and_with_the_hole_e": [-0.72, -1.38], "species'_gain_of_bader_electrons_with_the_hole": 0.08, "correction_for_the_hole's_images_already_included_eV": 2.54}}, {"line": "Si 2p3/2", "atom": "Si4", "which_is": "surface Si bonded to 4 O, and to C of the species", "atoms_like_it_with_itself": 1, "bond_lengths_ang": {"O": [1.68, 1.74, 1.77, 1.87], "species C": [1.91]}, "height_over_the_clean_face's_outermost_heavy_atom_ang": -1.0, "binding_energy_eV": {"r²SCAN": 108.91, "HSE06": 108.98, "PBEsol": 108.69}, "shifts": [{"from": "the substrate's own line", "eV": {"r²SCAN": 0.1, "HSE06": 0.13, "PBEsol": 0.12}, "initial-state_part_in_r²SCAN_eV": 0.47, "final-state_part_in_r²SCAN_eV": -0.37}], "in_r²SCAN": {"bader_charge_without_and_with_the_hole_e": [3.13, 2.91], "correction_for_the_hole's_images_already_included_eV": 2.27}}, {"line": "O 1s", "atom": "O5", "which_is": "surface O bonded to 2 Si, and to Al of the species", "atoms_like_it_with_itself": 1, "bond_lengths_ang": {"Si": [1.72, 1.87], "species Al": [1.83]}, "height_over_the_clean_face's_outermost_heavy_atom_ang": -0.4, "binding_energy_eV": {"r²SCAN": 538.47, "HSE06": 538.47, "PBEsol": 538.45}, "shifts": [{"from": "the substrate's own line", "eV": {"r²SCAN": 0.3, "HSE06": 0.31, "PBEsol": 0.28}, "initial-state_part_in_r²SCAN_eV": 0.79, "final-state_part_in_r²SCAN_eV": -0.49}], "in_r²SCAN": {"bader_charge_without_and_with_the_hole_e": [-1.66, -0.97], "correction_for_the_hole's_images_already_included_eV": 2.3}}], "agreement_of_the_functionals": {"shifts_whose_sign_they_agree_on": 4, "shifts_whose_sign_they_disagree_on": 0, "other_shifts_within_0.1_eV_of_zero_in_one_or_more": 1, "their_mean_span": "0.07 eV, or 14% of the shifts' mean size"}, "clean_face's_top_atoms'_binding_energies_in_r²SCAN_eV": ["O bonded to H and Si, 0.3 Å deep: 538.64", "Si bonded to 4 O, 1.1 Å deep: 109.34", "O bonded to 2 Si, 1.6 Å deep: 537.91"], "structure": {"about": "In Å, with z along the outward normal. The atoms with lines are numbered, and the rest of the species and the slab's nearest atoms follow.", "cell_ang": [[12.048, 0.0, 0.0], [-0.184, 12.041, 0.0], [0.0, 0.0, 24.0]], "atoms": ["Al1 0.00 0.00 0.00", "C2 -1.72 1.52 -0.60", "C3 -0.81 -1.60 0.73", "Si4 -1.02 1.05 -2.32", "O5 0.33 -0.14 -1.79", "C 1.26 1.18 0.88", "H 0.99 1.39 1.92", "H 1.35 2.13 0.36", "H 2.26 0.72 0.91", "H -1.07 -1.49 1.79", "H -0.12 -2.45 0.67", "H -1.72 -1.90 0.20", "H -2.18 0.74 0.02", "H -1.20 2.28 -0.02", "H -2.62 2.03 -0.97", "O -1.48 1.42 -3.89", "Si 0.83 -1.30 -2.96", "O 0.10 2.38 -2.31", "O -2.18 -0.29 -2.36", "O 1.57 -0.13 -3.84", "H 3.07 2.81 -1.25", "O -0.57 -2.18 -2.88", "O -1.28 4.50 -1.71", "Si -0.91 0.95 -5.31", "Si -0.03 3.96 -2.61", "Si -2.19 -1.77 -2.97", "O 2.01 -2.46 -3.07", "O 3.56 3.63 -1.31", "O -3.42 -2.68 -2.34", "O -0.56 -0.63 -5.24", "H -1.66 5.35 -1.93"]}, "run_times": ["the ground state of a slab in VASP, in PBEsol and then r²SCAN and then HSE06, with its answer to a field (108 atoms): 874 s on 16 vCPUs (AMD EPYC).", "a core hole of a slab in VASP, in PBEsol and then r²SCAN and then HSE06, 5 runs (108 atoms): 387 to 760 s each on 16 vCPUs (AMD EPYC, Intel Xeon)."]}